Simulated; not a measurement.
{"formula": "Ba5Ga5Si", "space_group": "P-6m2", "property": "Bader charges", "method": {"name": "r²SCAN, with Bader's analysis of the density", "program": "our DFT code", "known_error": "In our tests on over 100 crystals, our DFT code's and VASP's mean charges of an element differed by 0.01 e in the median, and by about 0.3 e at most, in perchlorates, where our DFT code's match a calculation with all the electrons."}, "notes": ["Sites are numbered by element in the order of the structure's list, and are given only where an element's atoms differ by 0.05 e or more.", "A Bader charge is not an oxidation state: in a salt it's usually smaller, and in an alloy it also counts how the atoms share the space.", "Our own script averages the atoms' charges, and gives any maximum of the density on a bond between two like atoms of a non-metal or metalloid to those atoms.", "Electrons between the atoms, as in an electride, count as an atom's unless the density has a maximum there."], "values": {"mean_charges_e": {"Ba": 1.09, "Ga": -0.66, "Si": -2.17}, "charges_of_unlike_sites_e": {"Ga1": -0.83, "Ga2": -0.54}, "mean_basin_volumes_Å3": {"Ba": 30.2, "Ga": 25.6, "Si": 52.7}}, "structure": {"cell": {"a": 5.991, "c": 10.666}, "sites": [["Ba", "1a", 0, 0, 0], ["Ba", "2h", "1/3", "2/3", 0.3249], ["Ba", "2i", "2/3", "1/3", 0.2021], ["Ga", "2g", 0, 0, 0.3324], ["Ga", "3k", 0.8138, 0.1862, 0.5], ["Si", "1c", "1/3", "2/3", 0]], "relaxed_in": "r²SCAN", "starting_structure": "a calculated one from the Alexandria database"}, "ground_state": {"method": "r²SCAN", "program": "our DFT code", "energy_above_hull_meV_per_atom": 26, "magnetic_order": "none"}, "run_times": {"this_property": ["Our DFT code, r²SCAN single point with Bader charges (11 atoms, 405 k-points): 42 s on 4 vCPUs (AMD EPYC)."]}}